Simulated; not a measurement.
{"formula": "Sr3CaMn2O5S2", "space_group": "I-4m2", "property": "orbital make-up of the electronic states", "method": {"name": "r²SCAN, with Löwdin's projections of the states", "program": "our DFT code", "known_error": "In our tests on 61 crystals, our DFT code and VASP agreed within 0.05 eV on a centre and 1 point on a share nine times in ten, but another choice of orbitals often changes a share by 10 to 60% of itself, and typically moves a centre by 0.1 eV, or by 0.3 for an early metal's d and 0.7 for a metal's p."}, "notes": ["Our DFT code projects the states on free atoms' orbitals, made orthogonal by Löwdin's method, and our own script averages over energy, so counts and shares are approximate.", "A shell's centre is the mean energy of the middle 80% of its filled states, over all its element's atoms, and its marks are the means around their 10% and 90% points. Its count includes its share of the bonds, so a formally empty shell has one too.", "What a shell has below the lowest energy that is counted, as in the 2s bands of N, O and F, is left out, so its count can be short.", "Energies are from the valence-band top, and states are counted down to −12 eV. A shell may have gaps between its marks, so its centre is a mean and needn't be a level. Weight in a distant band can pull a mark far out, and the centre too.", "The shares of the highest filled and the lowest empty state are means over any states that are degenerate with them. Those within 0.3 eV can differ, since a flatter band nearby can outweigh that state.", "The rest of the states lies in shells that aren't named, such as most elements' outer s, or in no orbital, as between the atoms. Most metals' empty p shells aren't projected on, so their neighbours' counts and shares take in part of that weight.", "The empty d shells of Sr and Ca are projected on for the shares, and not for the counts.", "The d shells of Sr and Ca are wide enough to take in part of the neighbours' states, so their weight in the filled states can be too high.", "The remaining notes are on the crystal's structure and ground state.", "r²SCAN can choose the wrong magnetic order, or give one to a crystal that really has none."], "caution": "The crystal's structure or ground state is in some doubt; see the notes after the results.", "values": {"filled_shells": {"Mn 3d": {"electrons_per_atom": 5.0, "centre_eV": -2.94, "lower_mark_eV": -5.3, "upper_mark_eV": -0.4}, "O 2p": {"electrons_per_atom": 5.2, "centre_eV": -3.32, "lower_mark_eV": -5.4, "upper_mark_eV": -1.2}, "S 3p": {"electrons_per_atom": 5.4, "centre_eV": -1.99, "lower_mark_eV": -2.9, "upper_mark_eV": -1.0}}, "shares_within_0.3_eV_of_the_valence_band_top_percent": {"Mn 3d": 59, "O 2p": 27, "S 3p": 6, "Sr 4d": 2, "Ca 3d": 1, "the rest": 6}, "shares_within_0.3_eV_of_the_conduction_band_bottom_percent": {"Mn 3d": 76, "O 2p": 16, "Sr 4d": 1, "the rest": 7}, "shares_of_the_highest_filled_state_percent": {"Mn 3d": 59, "O 2p": 30, "S 3p": 3, "Ca 3d": 1, "Sr 4d": 1, "the rest": 7}, "shares_of_the_lowest_empty_state_percent": {"Mn 3d": 80, "O 2p": 11, "Sr 4d": 1, "the rest": 7}}, "structure": {"cell": {"a": 3.836, "c": 29.245}, "sites": [["Sr", "2a", 0, 0, 0], ["Sr", "4e", 0, 0, 0.1315], ["Ca", "2c", 0, 0.5, 0.25], ["Mn", "4e", 0, 0, 0.4326], ["O", "2b", 0, 0, 0.5], ["O", "4f", 0, 0.5, 0.0751], ["O", "4f", 0, 0.5, 0.575], ["S", "4e", 0, 0, 0.3148]], "relaxed_in": "r²SCAN", "starting_structure": "a calculated one from the Alexandria database"}, "ground_state": {"method": "r²SCAN", "program": "our DFT code", "energy_above_hull_meV_per_atom": 92, "magnetic_order": "antiferromagnetic"}, "notes_on_the_results": {"notes": ["The remaining notes are on the crystal's structure and ground state.", "Against the structure on which the magnetic orders were first compared, the lowest one's relaxation strains the crystal by up to 2.5%.", "Without a U, the gap in r²SCAN of a compound with moments on an open d shell can be several times too narrow."]}, "run_times": {"this_property": ["Our DFT code, r²SCAN single point with density of states, 2 runs (26 atoms, 5×5×5 k-mesh, 1,210-point k-mesh for the density of states, spin-polarised): 2.5 to 4.2 min each on 16 vCPUs (AMD EPYC).", "Of these, the runs added for the analysis of the shells (methods run: r²SCAN) used 67 vCPU-minutes.", "Of these, the runs added for the analysis of the band edges (methods run: r²SCAN) used 40 vCPU-minutes.", "A calculation may also rest on runs that weren't added for it."]}}